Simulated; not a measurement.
{"formula": "Al2W3O12", "space_group": "Pbcn", "property": "a first look at the phonon spectrum and its stability", "method": {"name": "harmonic phonons in a learned potential, starting from the crystal as relaxed in r²SCAN", "program": "the learned potential PET-OMat", "settings": {"potential": "PET-OMat"}, "run_in": "PET-OMat", "by_quantity": ["standard entropy: PET-OMat, harmonic, on a structure that the potential relaxed and DFT didn't, at 298 K", "heat capacity: PET-OMat, harmonic, at constant volume, on a structure that the potential relaxed and DFT didn't, at 298 K", "highest phonon at Γ without LO–TO splitting: PET-OMat, harmonic, on a structure that the potential relaxed and DFT didn't"], "in_general": "The potential, and not DFT, relaxes the crystal. Force constants come from moving each atom in a supercell. A potential has no electric fields or spins, so the LO–TO splitting is missing. In PET-MAD, 14 of 217 non-magnetic crystals known at room temperature have imaginary modes, and nine in ten of the stable ones' entropies lie within 8% of measured ones (CRC Handbook; Robie and Hemingway, 1995). The potential gives the forces, and no DFT is run. Our own scripts relax the crystal, and find the force constants and frequencies at the calculated wavevectors. phonopy interpolates, and the scripts sum over its modes."}, "notes": ["Dispersion: the lowest and highest modes' frequencies in cm⁻¹ along three lines from Γ, in the reciprocal axes of the conventional cell, up to the wave that doubles the primitive cell. A point with * is interpolated."], "structure": {"cell": {"a": 12.607, "b": 9.075, "c": 9.159}, "sites": [["Al", "8d", 0.1195, 0.2503, 0.0346], ["W", "4c", 0, 0.524, 0.25], ["W", "8d", 0.1448, 0.103, 0.3805], ["O", "8d", 0.0209, 0.1815, 0.4263], ["O", "8d", 0.0642, 0.3651, 0.8817], ["O", "8d", 0.0961, 0.4099, 0.165], ["O", "8d", 0.1394, 0.0902, 0.9076], ["O", "8d", 0.1703, 0.1369, 0.193], ["O", "8d", 0.2444, 0.1818, 0.4922]], "relaxed_in": "r²SCAN", "starting_structure": "a calculated one from the Materials Project"}, "values": {"has_no_imaginary_phonon_by_a_learned_potential": true, "lowest_optical_phonon_at_Γ_(negative_if_imaginary)_by_a_learned_potential_in_cm⁻¹": 36, "highest_phonon_at_Γ_without_the_LO_shift_by_a_learned_potential_in_cm⁻¹": 998, "lowest_phonon_among_the_waves_that_double_the_cell_(negative_if_imaginary)_by_a_learned_potential_in_cm⁻¹": 21, "most_imaginary_phonon_(negative_or_0_if_there_is_none)_by_a_learned_potential_in_cm⁻¹": 0, "top_of_the_phonon_spectrum_by_a_learned_potential_in_cm⁻¹": 1000, "mean_phonon_frequency_by_a_learned_potential_in_cm⁻¹": 403, "ratio_of_the_lowest_phonon_gap's_upper_edge_to_its_lower_(1_if_there_is_no_gap)_by_a_learned_potential": 1.03, "zero-point_energy_by_a_learned_potential_in_meV_per_atom": 74.9, "vibrational_entropy_at_298_K_by_a_learned_potential_in_J/(K·mol_of_atoms)": 20.5, "harmonic_heat_capacity_at_298_K_by_a_learned_potential_in_J/(K·mol_of_atoms)": 18.1}, "notes_on_the_results": {"notes": ["Harmonic phonons in the learned potential PET-OMat, which learned PBE, from moving each atom in a supercell at least 18 Å across. The potential itself relaxed the crystal, to 16.38 Å³ per atom, and every value here is for that structure, which DFT didn't relax. The potential has no electric fields, so a polar insulator's LO–TO splitting is missing, and the top of its spectrum may be too low. PET-OMat learned the oxides and fluorides of W with a Hubbard U.", "Stability: no mode is imaginary at the wavevectors that were calculated, and the interpolation finds none between them, though it can miss a weak instability to a uniform strain.", "At Γ the optical modes are at 36, 46, 49, 54, 59, 60, 65, 68, 68, 69, 74, 77, 77, 83, 83, 86, 87, 87, 89, 94, 97, 100, 101, 101, 103, 107, 109, 114, 117, 119, 120, 121, 121, 124, 125, 127, 127, 141, 145, 150 (×2), 153, 154, 154, 157, 167, 171, 183, 186, 186, 187, 195, 198, 206, 206, 210, 211, 212, 216, 216, 225, 225, 231, 237, 237, 250, 253, 255, 257, 258, 260, 260, 263, 265, 269, 270, 272, 273, 274, 275, 278 (×2), 281, 282, 284, 285, 285, 289, 293, 296, 299, 299, 301, 306, 308, 311, 312, 313, 317, 320, 321, 324, 324, 326, 330, 332, 334, 339, 339, 340, 341, 344, 344, 345, 352, 352, 353, 360, 362, 364, 365, 367, 367, 370, 371, 371, 373, 378, 383, 396, 396, 399, 399, 403, 404, 404, 405, 406, 407, 409, 412, 413, 419, 425, 433, 441, 444, 444, 444, 448, 468, 482, 484, 803, 806, 807, 809, 809, 813, 815, 816, 817, 819, 824, 845, 852, 854, 855, 858, 861, 863, 864, 865, 866, 867, 869, 869, 869, 874, 875, 876, 876, 946, 947, 949, 956, 961, 971, 973, 974, 974, 978, 978, 979, 989, 991, 992, 993, 994, 995 and 998 cm⁻¹. The whole spectrum's top is 1000 cm⁻¹.", "On the zone's boundary, where a wave doubles the cell, the lowest mode at each point is 21 cm⁻¹ at q = (1/2, 1/2, 0), 26 cm⁻¹ at q = (0, 1/2, 0), 29 cm⁻¹ at q = (1/2, 0, 0), 30 cm⁻¹ at q = (0, 0, 1/2), 31 cm⁻¹ at q = (1/2, 0, 1/2), 41 cm⁻¹ at q = (1/2, 1/2, 1/2) and 46 cm⁻¹ at q = (0, 1/2, 1/2). The softest has 54% of its kinetic energy on O and 43% on W. O moves furthest. Here q is in the reciprocal axes of the conventional cell.", "Branches, with each element's share of their kinetic energy: 132 from 0 to 383 cm⁻¹ (70% O, 24% W); 24 from 395 to 485 cm⁻¹ (66% Al, 31% O); 48 from 803 to 1000 cm⁻¹ (93% O). The widest gap between them spans 318 cm⁻¹. The lowest gap runs from 383 to 395 cm⁻¹, and the frequency of its upper edge is 1.03 times that of its lower edge.", "The mean frequency is 403 cm⁻¹. By element it is 379 for Al, 202 for W and 457 for O. At 298 K the root-mean-square displacement along one axis, averaged over all directions, is 0.080 Å for Al, 0.077 Å for W and 0.127 Å for O.", "The zero-point energy is 74.9 meV per atom, and the vibrational free energy, with it, is 44 meV per atom at 298 K, −44 at 600 K and −215 at 1000 K. At 298 K the entropy is 20.5 and the heat capacity at constant volume 18.1 J/(K·mol of atoms), which is 72% of 3R. These leave out anharmonicity, thermal expansion and any part of the electrons or spins.", "Along (ζ, 0, 0), ζ = 0: 0 (×3), 36, 46, 49, 54, 59, 60, 65, 68, 68, 69, 74, 77, 77, 83 (×2), …, 992, 993, 994, 995, 998; ζ = 1/4*: 15, 17, 25, 43, 44, 46, 55, 56, 59, 60, 61, 70, 74, 75, 77, …, 992, 993, 994, 996, 998; ζ = 1/2: 29 (×2), 33 (×2), 44 (×2), 57 (×2), 60 (×2), 66 (×2), 72 (×2), 81 (×2), 85 (×2), 88 (×2), 93 (×2), 94 (×2), 97 (×2), 102 (×2), 108 (×2), …, 974 (×2), 986 (×2), 991 (×2), 993 (×2), 997 (×2).", "Along (0, ζ, 0), ζ = 0: as above; ζ = 1/4*: 23, 27, 42, 45, 46, 46, 50, 55, 55, 56, 60, 65, 70, 71, 74, …, 991, 992, 994, 998, 1000; ζ = 1/2: 26 (×2), 44 (×2), 44 (×2), 50 (×2), 64 (×2), 65 (×2), 69 (×2), 78 (×2), 80 (×2), 89 (×2), 89 (×2), 91 (×2), 102 (×2), 107 (×2), 111 (×2), …, 976 (×2), 986 (×2), 991 (×2), 994 (×2), 994 (×2).", "Along (0, 0, ζ), ζ = 0: as above; ζ = 1/4*: 20, 28, 44, 44, 50, 50, 54, 59, 59, 63, 64, 66, 68, 70, 74, …, 991, 993, 994, 997, 1000; ζ = 1/2: 30 (×2), 49 (×2), 52 (×2), 57 (×2), 59 (×2), 70 (×2), 73 (×2), 75 (×2), 83 (×2), 88 (×2), 91 (×2), 96 (×2), 100 (×2), 103 (×2), 105 (×2), …, 974 (×2), 987 (×2), 991 (×2), 992 (×2), 995 (×2)."]}, "run_times": {"this_calculation": ["The learned potential PET-OMat, relaxation, and finite-displacement phonons in a supercell (544 atoms, 408 displacements): 4.2 min on 16 vCPUs (AMD EPYC).", "phonopy, phonon spectrum and thermal properties from given force constants (68 atoms): 5 s on 4 vCPUs (AMD EPYC).", "phonopy, phonon dispersion from given force constants (68 atoms): 3 s on 4 vCPUs (AMD EPYC).", "Together these used 67 vCPU-minutes."]}}